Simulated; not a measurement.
{"formula": "VPd3Au2", "space_group": "Cmmm", "property": "orbital make-up of the electronic states", "method": {"name": "r²SCAN, with Löwdin's projections of the states", "program": "our DFT code", "known_error": "In our tests on 61 crystals, our DFT code and VASP agreed within 0.05 eV on a centre and 1 point on a share nine times in ten, but another choice of orbitals often changes a share by 10 to 60% of itself, and typically moves a centre by 0.1 eV, or by 0.3 for an early metal's d and 0.7 for a metal's p."}, "notes": ["Our DFT code projects the states on free atoms' orbitals, made orthogonal by Löwdin's method, and our own script averages over energy, so counts and shares are approximate.", "A shell's centre is the mean energy of the middle 80% of its filled states, over all its element's atoms, and its marks are the means around their 10% and 90% points. Its count includes its share of the bonds, so a formally empty shell has one too.", "Energies are from the Fermi level, and states are counted down to −12 eV, or −17 for V 3d. A shell may have gaps between its marks, so its centre is a mean and needn't be a level. Weight in a distant band can pull a mark far out, and the centre too.", "Densities of states are of both spins, and are converged to about 5%, except beside narrow peaks and in dips. Those at the Fermi level are averaged over about 0.1 eV, so beside a steep edge they take in its tail.", "The rest of the states lies in shells that aren't named, such as most elements' outer s, or in no orbital, as between the atoms. Most metals' empty p shells aren't projected on, so their neighbours' counts and shares take in part of that weight.", "These states are calculated without spin–orbit coupling, which would split Au 5d.", "The remaining notes are on the crystal's structure and ground state.", "A non-collinear magnetic order, of which none was calculated, may be lower.", "r²SCAN can give a metal moments that are too large, or that the real one lacks, and can choose the wrong order."], "values": {"filled_shells": {"V 3d": {"electrons_per_atom": 3.7, "centre_eV": -1.86, "lower_mark_eV": -4.6, "upper_mark_eV": -0.3}, "Pd 4d": {"electrons_per_atom": 9.3, "centre_eV": -2.86, "lower_mark_eV": -5.2, "upper_mark_eV": -1.1}, "Au 5d": {"electrons_per_atom": 9.7, "centre_eV": -4.36, "lower_mark_eV": -6.0, "upper_mark_eV": -1.9}}, "states_at_the_fermi_level_per_eV_per_atom": 0.53, "mean_states_per_eV_per_atom_in_ranges_from_the_fermi_level": {"−1.5 to 0 eV": 0.94, "−0.3 to 0 eV": 0.59, "0 to 0.3 eV": 0.58, "0 to 1.5 eV": 0.57}, "shares_at_the_fermi_level_percent": {"V 3d": 41, "Pd 4d": 29, "Au 5d": 8, "the rest": 22}, "states_at_the_fermi_level_per_eV_per_atom_of_its_element": {"V 3d": 1.31, "Pd 4d": 0.31, "Au 5d": 0.13}}, "structure": {"cell": {"a": 3.994, "b": 12.037, "c": 7.788}, "sites": [["V", "4i", 0, 0.1661, 0], ["Pd", "4k", 0, 0, 0.2424], ["Pd", "8n", 0, 0.3301, 0.2309], ["Au", "2b", 0.5, 0, 0], ["Au", "2c", 0.5, 0, 0.5], ["Au", "4j", 0, 0.1682, 0.5]], "relaxed_in": "r²SCAN", "starting_structure": "a calculated one from the Alexandria database"}, "ground_state": {"method": "r²SCAN", "program": "our DFT code", "energy_above_hull_meV_per_atom": 0, "magnetic_order": "antiferromagnetic"}, "notes_on_the_results": {"notes": ["Within 1.5 eV of the Fermi level the density of states, per eV and atom and averaged over about 0.1 eV, is highest (1.42) at the lower end of that range. Within 1.5 eV of the Fermi level it is lowest (0.46) at +0.85 eV."]}, "run_times": {"this_property": ["Our DFT code, r²SCAN single point with density of states (24 atoms, 150 k-points, 1,100-point k-mesh for the density of states, spin-polarised): 4.6 min on 16 vCPUs (AMD EPYC)."]}}